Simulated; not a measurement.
{"formula": "Pb3O(BO3)F", "space_group": "Pbcm", "property": "refractive index and optical absorption", "method": {"name": "r²SCAN+rVV10 by independent particles, moved to HSE06's gap, without excitons, local fields, phonons or spin–orbit coupling", "program": "dft", "known_error": "In our tests on 54 crystals with direct gaps over 1.2 eV, it missed the refractive index measured below the gap by 3% on average, while Abbe numbers were about a quarter too high, and absorption near the edge was often only half the measured."}, "notes": ["If p, d or f levels of Pb form a band edge, spin–orbit coupling mixes them, which can brighten a weak or forbidden transition, though not one that parity forbids, and can shrink the spread between polarisations.", "The onsets share the error of HSE06's gap. In our tests on 150 semiconductors to which it gave 1 to 4 eV, HSE06 missed the measured gap by 0.3 eV on average, and was up to about 1 eV too narrow in ionic ones.", "In our tests on five halides of Tl or Pb, HSE06's gap with the coupling was 0.4 to 1.0 eV narrower than the measured one.", "The remaining notes are on the crystal's structure and ground state.", "The gap in r²SCAN+rVV10 is typically 20 to 30% too narrow, by our tests.", "With spin–orbit coupling a gap in r²SCAN+rVV10 is usually too narrow, so it needn't be nearer the real one than the gap without."], "caution": "Some of these results are doubtful; see the notes after them.", "structure": {"cell": {"a": 7.541, "b": 6.449, "c": 11.978}, "sites": [["Pb", "4d", 0.1105, 0.0579, 0.25], ["Pb", "8e", 0.3349, 0.5326, 0.1052], ["B", "4c", 0.0237, 0.25, 0], ["O", "4c", 0.2066, 0.25, 0], ["O", "4d", 0.1907, 0.418, 0.25], ["O", "8e", 0.0671, 0.7047, 0.097], ["F", "4d", 0.4324, 0.7978, 0.25]], "relaxed_in": "r²SCAN+rVV10", "starting_structure": "a calculated one from the Materials Project"}, "values": {"refractive_index_at_long_wavelengths": 2.14, "electronic_permittivity": 4.57, "refractive_index_at_589_nm": 2.22, "refractive_index_at_589_nm_by_polarisation": {"along a": 2.23, "along b": 2.18, "along c": 2.25}, "birefringence_at_long_wavelengths": 0.071, "birefringence_at_589_nm": 0.077, "abbe_number": 19, "onset_of_direct_absorption_at_1_per_μm_eV": 3.62, "onset_above_band_gap_eV": 0.47, "onset_of_direct_absorption_at_10_per_μm_eV": 4.34, "direct_absorption_at_589_nm_per_μm": 0, "efficiency_of_an_ideal_solar_cell_0.5_μm_thick_by_direct_absorption_percent": 0.9}, "ground_state": {"method": "r²SCAN+rVV10", "program": "dft", "energy_above_hull_meV_per_atom": 4, "magnetic_order": "none"}, "notes_on_the_results": {"notes": ["Every transition is moved up by 0.58 eV, which makes the least direct gap 3.15 eV, as in HSE06. That is also its band gap.", "The transition across r²SCAN+rVV10's least direct gap, at Γ, is forbidden or nearly so: its Kane energy 2|p|²/m is under 0.01 eV. The first transition at that point whose mean Kane energy is 1 eV or more lies 1.16 eV higher.", "Direct absorption that is under 1 per μm, but can still matter in a thick piece, begins at the least direct gap of 3.15 eV.", "Some polarisation reaches 1 per μm at 3.56 eV, and at 3.87 eV all of them do, a spread of 0.32 eV. By axis, it is first reached at 3.64 eV along a, 3.56 eV along b and 3.87 eV along c.", "Up to 10 eV, the mean ε₂, smoothed by 0.1 eV, has a peak of 6.1 at 6.6 eV.", "Sunlight (AM1.5G) offers 1.2 mA/cm² above the band gap of 3.15 eV, of which a film 500 nm thick on a mirror, with no reflection at its front, absorbs 0.4. With only the radiative loss of a perfect absorber with that gap, a film's efficiency would be 0.9%.", "Spin–orbit coupling, which is left out, narrows the least direct gap by 0.12 eV, and may move the onsets by as much.", "The remaining notes are on the crystal's structure and ground state.", "The ground state's band edges weren't searched for again with spin–orbit coupling, so its gap with that may be too wide."]}, "run_times": {"this_property": ["HSE06 single point with band energies (36 atoms, 18 k-points, bands at 5 k-points): 29 s on 32 vCPUs (AMD EPYC).", "r²SCAN+rVV10 single point with independent-particle optics (36 atoms, 36 k-points, 18-point k-mesh for the optics, 271 bands, k·p interpolation between the k-points): 59 s on 16 vCPUs (AMD EPYC).", "r²SCAN+rVV10 single point with independent-particle optics (36 atoms, 36 k-points, 1 k-point for the optics, 60 empty bands): 30 s on 16 vCPUs (AMD EPYC).", "Together these used 39 vCPU-minutes."]}}